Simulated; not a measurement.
{"material": "amorphous Hf₆₃Zr₃₇ oxide", "family": "amorphous high-κ oxides", "design": {"base": "Zr", "second": "Hf", "second_percent": 63, "third": null, "third_percent": 0, "fourth": null, "fourth_percent": 0, "nitrogen": 0}, "nominal_atomic_percent": {"Hf": 21.0, "O": 66.67, "Zr": 12.33}, "method": "One cell of this glass, which learned potentials quenched from the melt and DFT then relaxed. One cell's values scatter about the glass's. Springs kept the hot anions from pairing. So fast a quench leaves more disorder than a real glass has, and the composition may really crystallise or unmix. VASP then calculated the cells in r²SCAN+rVV10 at one k-point, without spin. A cell counts as relaxed if no force is over 0.15 eV/Å. A learned potential proposes how the ions follow a strain or a field, and directions in which it slides are pinned. That can leave one cell's modulus a fifth too high. The moduli are Voigt's averages, an upper bound. Neighbours are counted within 1.32 times the cation's usual distance to its three nearest anions, and their means are over the cations. The mean bond length averages each kind of bond's median. The formation energy is from the elements' crystals and molecules, whose runs had their own cutoff and k-meshes, with no correction. The electrons' responses are plain r²SCAN's. The spectrum is of independent electrons on a finer mesh, with the empty bands raised by HSE06's shift. Tauc's line is fitted where α is 30,000 to 200,000 per cm, and no gap is given where it ends well below the cells' lowest transitions. The index is at 633 nm, from ε∞ in a finite field, with that spectrum's dispersion.", "check_against_measurements": {"summary": "Against measurements on dense films and bulk glasses of oxides and oxynitrides, this method's mean error, and its root-mean-square error in a change, were: density 1% low and 5% (45 cases); Young's modulus 18% low and 21% (29 cases); index 1% high and 3% (34 cases); dielectric constant κ 3% low and 37% (76 cases); Tauc gap 13% low and 23% (31 cases, and 1 with no value). Over amorphous materials of all sorts, they were 1% high and 2% for 50 bond lengths, and 1% high and 13% for 53 coordination numbers. No formation energy or thermal conductivity was compared.", "properties": {"density": {"bar": "met", "least_change_taken_as_resolved": "12%"}, "Young's modulus": {"bar": "missed, with an error in a change of 21% (23% among films), against a bar of 11% and 64% for predicting no change", "least_change_taken_as_resolved": "26%"}, "refractive index": {"bar": "missed, with an error in a change of 4.1% among films, against a bar of 3.5% and 19% for predicting no change", "least_change_taken_as_resolved": "7%"}, "dielectric constant κ": {"bar": "missed, with an error in a change of 37% (45% among films), against a bar of 15% and 90% for predicting no change", "least_change_taken_as_resolved": "57%"}, "Tauc gap": {"bar": "missed, with an error in a change of 23%, against a bar of 9% and 39% for predicting no change", "least_change_taken_as_resolved": "26%"}, "mean bond length": {"bar": "missed, with an error in a change of 2.7% among films, against a bar of 2% and 22% for predicting no change", "least_change_taken_as_resolved": "4%"}, "mean coordination number": {"bar": "missed, with an error in a change of 13% (15% among films), against a bar of 10% and 69% for predicting no change", "least_change_taken_as_resolved": "17%"}}}, "known_limit": "In the comparison with measurements, five of nine films with much La or Zr had a calculated κ of 1.6 to 1.8 times the measured one, though two of LaLuO₃ had a third too little. So a rise in κ that comes from adding either may not be real.", "atoms_in_the_cell": {"Hf": 21, "O": 66, "Zr": 12}, "density_g_per_cm3": 8.009, "youngs_modulus_gpa": 137.807, "mean_coordination": 6.424, "mean_bond_length_angstrom": 2.12, "formation_energy_ev_per_atom": -3.703, "static_dielectric_constant": 19.996, "refractive_index": 2.13, "tauc_gap_ev": 5.214, "bulk_modulus_gpa": 134.928, "shear_modulus_gpa": 51.816, "electronic_dielectric_constant": 4.394, "hse06_gap_between_levels_at_gamma_ev": 5.13, "failures": [], "structure_from_the_learned_potential": {"cubic_cell_side_angstrom": 10.719, "positions_angstrom": {"Hf": [[7.939, 7.568, 3.77], [2.698, 1.529, 9.288], [4.132, 2.172, 4.413], [9.018, 2.071, 6.987], [0.095, 10.281, 9.328], [3.399, 6.804, 6.506], [2.033, 7.441, 1.049], [2.819, 0.008, 2.154], [8.194, 0.728, 4.155], [6.072, 2.623, 9.447], [5.354, 9.266, 4.473], [9.045, 4.963, 9.193], [6.172, 0.776, 1.9], [8.697, 9.328, 7.068], [7.971, 8.363, 0.02], [9.491, 5.776, 1.618], [6.096, 7.472, 7.999], [0.692, 2.952, 0.975], [3.445, 4.858, 9.212], [9.075, 4.515, 4.483], [4.436, 3.599, 1.358]], "O": [[4.803, 9.282, 8.218], [3.378, 5.509, 5.015], [2.253, 8.224, 7.492], [5.128, 4.08, 8.213], [1.488, 9.138, 2.388], [9.221, 8.332, 5.384], [1.186, 9.833, 5.584], [5.723, 7.406, 3.551], [7.598, 7.067, 1.724], [2.181, 5.554, 7.547], [5.495, 3.614, 5.26], [7.28, 9.547, 3.848], [6.163, 2.439, 0.842], [7.544, 3.845, 9.69], [5.458, 6.302, 6.26], [0.854, 3.426, 2.996], [9.183, 2.383, 4.722], [10.464, 5.741, 7.937], [4.627, 5.289, 0.104], [3.8, 8.544, 5.503], [1.07, 8.622, 10.288], [2.408, 3.708, 0.744], [10.154, 4.348, 0.214], [7.464, 6.001, 8.062], [3.414, 0.17, 0.112], [5.784, 4.967, 2.259], [6.528, 9.759, 0.791], [4.285, 6.617, 8.404], [7.355, 5.662, 4.695], [6.843, 2.189, 7.528], [0.768, 1.382, 10.245], [9.38, 0.334, 8.122], [2.122, 3.308, 8.57], [3.713, 3.887, 3.275], [7.907, 0.348, 6.158], [9.586, 6.353, 3.659], [9.164, 6.699, 10.42], [9.561, 8.605, 2.62], [3.339, 6.38, 2.349], [0.271, 2.026, 6.428], [4.753, 0.267, 5.562], [2.485, 2.804, 5.385], [0.761, 6.139, 1.982], [9.381, 9.848, 0.071], [10.313, 8.657, 8.102], [4.145, 2.809, 10.082], [8.334, 0.743, 2.096], [3.951, 1.032, 7.751], [9.957, 3.268, 8.373], [6.579, 8.914, 6.444], [4.187, 1.686, 2.265], [3.88, 8.277, 0.722], [6.062, 7.606, 10.214], [2.571, 0.751, 4.029], [1.75, 10.703, 8.286], [0.328, 4.547, 5.195], [8.821, 4.186, 2.536], [0.939, 1.071, 2.019], [6.338, 1.465, 3.768], [1.447, 7.015, 4.697], [10.181, 0.088, 3.975], [7.664, 8.772, 8.729], [4.656, 10.017, 2.767], [5.999, 0.558, 9.407], [2.044, 6.212, 10.127], [8.449, 4.008, 6.458]], "Zr": [[0.786, 4.007, 7.15], [10.093, 10.405, 1.921], [2.805, 10.056, 6.644], [5.222, 5.351, 4.163], [1.879, 5.249, 3.638], [0.315, 8.535, 4.327], [5.291, 6.769, 1.336], [4.917, 9.577, 10.207], [5.873, 0.255, 7.346], [0.993, 7.207, 8.643], [0.853, 1.909, 4.455], [6.525, 4.497, 6.838]]}}, "structure_relaxed_by_dft": {"cubic_cell_side_angstrom": 10.694, "positions_angstrom": {"Hf": [[7.916, 7.543, 3.766], [2.687, 1.539, 9.276], [4.133, 2.162, 4.412], [8.996, 2.062, 6.98], [0.09, 10.271, 9.311], [3.35, 6.803, 6.468], [2.039, 7.423, 1.063], [2.826, 0.007, 2.153], [8.186, 0.726, 4.137], [6.047, 2.618, 9.419], [5.353, 9.246, 4.467], [9.024, 4.963, 9.161], [6.167, 0.77, 1.885], [8.684, 9.303, 7.045], [7.943, 8.355, 10.687], [9.475, 5.791, 1.611], [6.064, 7.455, 7.952], [0.652, 2.945, 0.989], [3.434, 4.864, 9.177], [9.06, 4.5, 4.469], [4.416, 3.593, 1.353]], "O": [[4.774, 9.267, 8.168], [3.361, 5.445, 5.035], [2.227, 8.217, 7.485], [5.117, 4.08, 8.185], [1.494, 9.106, 2.411], [9.196, 8.299, 5.363], [1.153, 9.816, 5.59], [5.713, 7.393, 3.546], [7.582, 7.051, 1.709], [2.155, 5.562, 7.542], [5.485, 3.597, 5.233], [7.277, 9.521, 3.828], [6.136, 2.435, 0.828], [7.52, 3.841, 9.652], [5.423, 6.295, 6.235], [0.854, 3.379, 3.006], [9.174, 2.375, 4.717], [10.428, 5.734, 7.9], [4.601, 5.287, 0.104], [3.779, 8.542, 5.48], [1.067, 8.623, 10.3], [2.375, 3.677, 0.755], [10.137, 4.373, 0.199], [7.441, 5.997, 8.032], [3.424, 0.189, 0.118], [5.771, 4.944, 2.249], [6.51, 9.732, 0.778], [4.253, 6.619, 8.377], [7.328, 5.636, 4.67], [6.834, 2.19, 7.502], [0.757, 1.383, 10.223], [9.353, 0.333, 8.103], [2.115, 3.31, 8.545], [3.686, 3.873, 3.269], [7.893, 0.345, 6.136], [9.572, 6.333, 3.665], [9.163, 6.711, 10.376], [9.553, 8.549, 2.601], [3.353, 6.357, 2.368], [0.272, 2.008, 6.429], [4.758, 0.277, 5.551], [2.477, 2.796, 5.382], [0.769, 6.128, 2.005], [9.345, 9.833, 0.067], [10.282, 8.642, 8.098], [4.126, 2.824, 10.058], [8.322, 0.719, 2.082], [3.949, 1.054, 7.743], [9.932, 3.258, 8.362], [6.569, 8.887, 6.396], [4.179, 1.684, 2.275], [3.871, 8.273, 0.742], [6.034, 7.596, 10.167], [2.584, 0.72, 4.045], [1.754, 10.683, 8.277], [0.333, 4.541, 5.177], [8.84, 4.169, 2.513], [0.967, 1.046, 2.0], [6.331, 1.456, 3.757], [1.483, 6.993, 4.746], [10.158, 0.064, 3.952], [7.626, 8.768, 8.69], [4.667, 10.002, 2.758], [5.988, 0.551, 9.381], [2.042, 6.204, 10.123], [8.45, 4.011, 6.447]], "Zr": [[0.784, 4.0, 7.133], [10.099, 10.348, 1.909], [2.802, 10.049, 6.633], [5.185, 5.35, 4.147], [1.877, 5.199, 3.646], [0.325, 8.492, 4.324], [5.289, 6.751, 1.329], [4.894, 9.553, 10.165], [5.874, 0.257, 7.321], [0.974, 7.191, 8.642], [0.856, 1.867, 4.467], [6.514, 4.485, 6.807]]}}, "run_times": ["melt and quench on the learned potential PET-MAD-S 1.6, 2 runs (99 atoms): 6,845 to 6,940 s each on 4 vCPUs (AMD EPYC).", "r²SCAN+rVV10 relaxation in VASP, 6 runs (99 to 102 atoms): 305 to 426 s each on 16 vCPUs (AMD EPYC, Intel Xeon).", "r²SCAN response to a field in VASP, 4 runs (99 to 102 atoms): 1,109 to 2,073 s each on 16 vCPUs (AMD EPYC, Intel Xeon).", "r²SCAN+rVV10 force constants in VASP, 4 runs (99 to 102 atoms): 506 to 821 s each on 16 vCPUs (AMD EPYC, Intel Xeon).", "r²SCAN+rVV10 elastic constants in VASP, 6 runs (99 to 102 atoms): 877 to 1,688 s each on 16 vCPUs (AMD EPYC, Intel Xeon).", "HSE06 levels in VASP, 4 runs (99 to 102 atoms): 206 to 380 s each on 16 vCPUs (AMD EPYC).", "r²SCAN optical spectrum in VASP, 4 runs (99 to 102 atoms): 489 to 1,205 s each on 16 vCPUs (AMD EPYC, Intel Xeon).", "melt and quench on the learned potential PET-MAD-S 1.6 (with VASP's single points, to correct its pressure), 4 runs (99 to 102 atoms): 5,967 to 8,184 s each on 4 vCPUs (AMD EPYC)."]}